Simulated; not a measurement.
{"formula": "Ge", "space_group": "Fd-3m", "property": "point defect", "of": {"defect": "Ba on Ge's site"}, "method": {"name": "HSE06 supercell at one k-point, with the atoms relaxed from where r²SCAN left them after a search in PBEsol, and corrected for its size, with r²SCAN's changes of energy in a larger supercell of 256 atoms", "program": "VASP 6.6.1, with our DFT code for the band gap and the permittivities, our DFT code for the step to the valence-band top, and pydefect 0.10.1 for the correction", "known_error": "This sort of defect wasn't checked systematically, but donors' levels deeper than 0.1 eV were 0.3 eV from measured ones on average, and anion vacancies' 0.5 eV; those tests had no larger supercell and no relaxation in the hybrid. This method failed a later check on impurities in Ge, which was that check's only host with a gap under 1 eV. It missed 9 of 19 measured levels, and we allowed at most a fifth. With each missed one put at a band edge, it was off by 31% of the gap on average, and a guess of mid-gap by 24%. That leaves out 11 more, which it hadn't settled or hadn't been run for. Any check of this hybrid's levels against measurement, here or in the notes, used r²SCAN's step from the supercell's highest filled level to the valence-band top. None was repeated with the hybrid's own step, which is used here. That step is calculated in our DFT code, and is taken to be the same in VASP. None of our checks against measurement used the larger supercell that is used here, or its k-point."}, "notes": ["Charges from 0 to −2 were calculated, in a supercell of 54 atoms whose images lie 12.0 Å apart. There, at one mean-value k-point, away from Γ, VASP relaxed nine defect structures with PBEsol, and then, with r²SCAN, the best at each charge that the defect held. A relaxation stops, often at its first step in the second functional, once it is predicted to gain under 4 meV more in the first or 8 meV in the second, and that gain is counted. One that runs out of steps may have up to 50 meV left. The size correction (after Kumagai and Oba) uses a static permittivity of 17.5. Across a direct gap of only 0.37 eV that permittivity may be too large, and so the correction too small."], "caution": "Some of these results are doubtful; see the notes after them.", "structure": {"origin_choice": 2, "cell": {"a": 5.673}, "sites": [["Ge", "8a", 0.125, 0.125, 0.125]], "relaxed_in": "r²SCAN", "starting_structure": "a measured one from the Crystallography Open Database"}, "values": {"host_band_gap_eV": 0.77, "stable_charges": [0, -1, -2], "further_charges_may_be_stable": true, "transition_levels": [{"charges": "0/-1", "above_valence_band_eV": 0.3, "below_conduction_band_eV": 0.47}, {"charges": "-1/-2", "above_valence_band_eV": 0.43, "below_conduction_band_eV": 0.33}]}, "ground_state": {"method": "r²SCAN", "program": "our DFT code", "energy_above_hull_meV_per_atom": 0, "magnetic_order": "none"}, "notes_on_the_results": {"notes": ["VASP then relaxed the perfect cell and three of the defect's structures in HSE06, on the same lattice. The perfect cell's atoms hardly moved. The valence-band top is the perfect cell's highest level, moved by HSE06's own step from its k-point to the true top, and the gap of 0.8 eV is HSE06's by our DFT code. The step from the perfect cell's highest filled level to the valence-band top is 0.30 eV, by two HSE06 runs in our DFT code on r²SCAN's structures: the perfect supercell at its one k-point, and the crystal's own cell on a k-mesh. Having only one k-point shifts that level, usually downwards through the exact exchange, and counting the step from it cancels that error.", "With r²SCAN, VASP also relaxed the states that come within 1 eV of being stable in a larger supercell, of 256 atoms whose images lie 19.7 Å apart, and corrected them likewise. That changed their energies by +0.82 eV at 0, +0.37 eV at −1 and +0.08 eV at −2. That cell is body-centred cubic, and its one k-point, the zone's corner P, at (¼, ¼, ¼), keeps the whole symmetry of a tetrahedral site. The first cell's k-point doesn't, and so it splits degenerate levels, and can lower a defect's energy and distort it falsely. So a distortion that is described here may be partly or wholly false. HSE06 wasn't run in that cell, and its energies at those charges are given the same changes. A still larger cell might move a level by up to as much again, either way.", "The structure changes from the first supercell to the larger, by about 0.4 Å at a charge of 0. So that change of energy includes a change of form, which the hybrid may not share, and the levels beside such a charge are less sure.", "Only one spin was run at each charge in the larger supercell. At a charge of 0, a state with more unpaired electrons may lie as low there or lower, and would then move any level beside that charge.", "As the Fermi level rises through the gap, the defect's charge goes from 0 to −1, then −2. (0/−1) lies 0.30 eV above the valence-band top and 0.47 eV below the conduction-band bottom. (−1/−2) lies 0.43 eV above the valence-band top and 0.33 eV below the conduction-band bottom. No positive state was found to be stable in the gap.", "At a charge of −2, it has 10 Ge at 3.13 to 3.57 Å, where Ge had 4 Ge at 2.46 Å, and lies 1.4 Å off the site, and 2 Ge atoms have moved 1.4 Å away from the defect's site. At a charge of −1, with one unpaired electron and 52% of the atoms' spin on four Ge, it has 10 Ge at 3.13 to 3.53 Å, where Ge had 4 Ge at 2.46 Å, and lies 1.4 Å off the site, and 2 Ge atoms have moved 1.2 Å away from the defect's site. At a charge of 0, it has 10 Ge at 2.87 to 3.49 Å, where Ge had 4 Ge at 2.46 Å, and lies 1.4 Å off the site, and one Ge atom has moved 1.3 Å away from the defect's site.", "The defect's own relaxation in HSE06 gained 0.01 eV at 0, 0.01 eV at −1 and 0.01 eV at −2.", "No figures are given for its capture of a hole at a charge of −2, since the atoms' relaxation between the two charges was calculated only in the first supercell, whose k-point can distort them falsely.", "No run was made at a positive charge, since the search stops where PBEsol shows no level of the defect's own for more holes, so such a state isn't ruled out.", "Each charge's spin was chosen at a k-point that splits degenerate levels, and in PBEsol unless another came close there, so a higher one may be the true one. At a charge of 0 the larger supercell changed the energy by far more than is usual, which may come from the first cell's k-point or from a change of structure, so the energies and levels there are less sure. Only the nearest neighbours are listed, so longer bonds may be left out.", "The charge −1 is stable by only 0.07 eV, which is within this method's error, so it may not be stable at all.", "The remaining notes are on the crystal's structure and ground state.", "In r²SCAN, a gap as narrow as this crystal's is often half the real one, or less."]}, "run_times": {"this_property": ["Our DFT code, r²SCAN single point (2 atoms, 6×6×6 k-mesh): 4 s on 4 vCPUs (Intel Xeon).", "Our DFT code, HSE06 single point with band energies (2 atoms, 7×7×7 k-mesh, bands at 3 k-points): 10 s on 16 vCPUs (AMD EPYC).", "Our DFT code, r²SCAN single point with band energies (2 atoms, 7×7×7 k-mesh, bands at 4 k-points): 5 s on 4 vCPUs (Intel Xeon).", "Our DFT code, r²SCAN DFPT Γ-point phonons, permittivity and Born charges with their ground state (2 atoms, 9×9×9 k-mesh, further k-points of its own for the field's response): 20 s on 4 vCPUs (Intel Xeon).", "pydefect, finite-size charge corrections, 14 runs: 1 to 4 s each on 4 vCPUs, summing to 32 s.", "Our DFT code, HSE06 single point of the perfect supercell for the step to the valence-band top (54 atoms, 1 k-point): 22 s on 16 vCPUs (Intel Xeon).", "Our DFT code, HSE06 single point with band edges for the step to the valence-band top (2 atoms, 576 k-points): 7 s on 16 vCPUs (Intel Xeon).", "Its runs, timed or not, include those on the perfect crystal, and the semilocal search for the defect's structures."]}}